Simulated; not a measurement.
{"step": "CH3CH2CHC* → CH3CHCHC* + H*", "face": "Co(0001)", "about": "Part of a network of reactions for the thermal atomic layer deposition of Co on itself. The slab was cut from the crystal at rev-vdW-DF2's lattice (a = 2.478, c = 4.003 Å), and is 6.0 Å thick, with its lowest 50% of atoms held. It's a magnet in rev-vdW-DF2, with up to 1.7 μB on an atom, and the learned potentials that proposed its structures take no spin. In rev-vdW-DF2's tests of this slab with Cl, CO and an adatom, a finer k-mesh than the energies' moved an energy of adsorption by up to 0.02 eV (1.2%), a wider cell (where the site was the same) by 0.01 eV (0.7%), and more held layers by 0.02 eV (0.9%), where the percentages are of those energies' mean size. r²SCAN+rVV10 makes the clean slab a stronger magnet than rev-vdW-DF2 does (1.80 μB an atom against 1.67), and can stand apart on it: counted from CH₄ and H₂, it puts a C atom 0.67 eV higher, against at most 0.13 on the pure metals without spin.", "method": "Plane-wave PAW DFT in our DFT code. rev-vdW-DF2 made the structures and vibrations, from starts that learned potentials proposed, and r²SCAN+rVV10, optB88-vdW and RPBE are single points on those structures. optB88-vdW is close kin to rev-vdW-DF2, so their agreement shows little, and RPBE has no dispersion, so it binds large fragments too weakly. A star marks what is adsorbed. Each fragment is alone in its cell on a clean face, where a film that grows is crowded and rough. Energies are electronic, with no zero-point energy unless they say so. The slab is Co64, with its lowest 32 atoms held, in a cell of 0.85 nm² by 22.5 Å, with a dipole correction. Its k-mesh is 2×2 shifted for structures and 3×3 shifted for energies, which are extrapolated from a Gaussian smearing of 0.2 eV. Each energy had a search for lower electronic states. rev-vdW-DF2's also tested for a magnet, and the other methods have spin only where it found one. Wavenumbers are with the slab held still, so by the reduced mass the stretch of a bond to one of its atoms is too low, by up to about half where that atom is much the lighter. Reactants and products are each at their lowest found, and apart, from runs that aren't among those timed here. Atoms count as bonded within 1.22 times the sum of their covalent radii plus 0.1 Å, and hollows of different stacking aren't told apart.", "search": "The learned potential PET-MAD began 18 scans and 40 guesses with the bonds half made, and refined the lowest, which it also tried at 24 other places. Another learned potential climbed from 32 copies of the lowest tops. DFT tried 3 of the lowest paths, and a lower one may exist. Moves between sites and conformers are taken to be faster than the step. One calculator jumped between all these structures, which is the likely cause of any warning on its trajectory's energy.", "known_errors": ["Against 15 barriers of small molecules on Ru, Rh, Ir and NiAl, derived from measurements (three are those of functionals that match molecular beams, one of them RPBE), the mean absolute error was 0.41 eV (46% of the mean size) in rev-vdW-DF2, 0.50 (55%) in r²SCAN+rVV10, 0.35 (39%) in optB88-vdW and 0.16 (18%) in RPBE. On average rev-vdW-DF2 put the 7 from the gas 0.56 eV (77%) too low, the 5 splittings on the surface 0.29 eV (31%) too low and the 3 recombinations 0.28 eV (22%) too high. In rev-vdW-DF2, 29 differences between them of over 0.2 eV (0.87 on average) were 58% off, and 86% had the right sign. So rev-vdW-DF2 missed our pass mark (0.2 eV and 25%, with differences under 50% off and 85% right in sign). RPBE met it. Trends between faces are barely tested. No measured case had a halogen, a precursor or a large ligand, or was on Mo or a silicide.", "A random 162 steps were searched again on PET-MAD alone, about three times as hard and from another seed. In rev-vdW-DF2 its top was over 0.1 eV lower (about 14% of a typical barrier) in 24, and that much higher in 11. Only 10 of the lower ones were converged saddles that lead to the products, and those were at most 0.5 eV lower.", "As a test of the program alone, VASP made r²SCAN+rVV10 single points on the same structures for 1099 steps of smaller fragments without spin. Its barriers differed from our DFT code's by a mean 0.004 eV (0.6% of their mean size), and by at most 0.03."], "outcome": "The top is a saddle that was converged on DFT's forces, with a negative curvature along its mode. DFT relaxations from its two sides gave the structures before and after it. Those could stop at 0.05 eV/Å, so either may be a shelf and no true minimum.", "top_above_the_reactants_eV": {"rev-vdW-DF2": 0.79, "r²SCAN+rVV10": 0.74, "optB88-vdW": 0.88, "RPBE": 0.95, "range": "0.21 eV, 25% of their mean size (0.14 eV without RPBE)"}, "reaction_energy_eV": {"rev-vdW-DF2": 0.0, "r²SCAN+rVV10": -0.1, "optB88-vdW": 0.12, "RPBE": 0.36, "range": "0.46 eV, 317% of their mean size (0.22 eV without RPBE)", "signs": "differ"}, "rates": {"about": "By transition-state theory, at kT/h over the highest in free energy of the top and the two sides, with no tunnelling, diffusion or count of equivalent paths. Where two fragments meet, a constant is per site, and is to be multiplied by both coverages. The adsorbate's atoms vibrate harmonically on a rigid slab, with imaginary modes and those under 50 cm⁻¹ raised to that, which understates the entropy of what is loosely bound.", "°C": [200, 300, 400], "forward": {"rev-vdW-DF2_zero_point_change_to_the_top_eV": -0.15, "rev-vdW-DF2_prefactor_over_the_top_at_300_°C_per_s": "2.9e+12", "log10_rate_constant_per_s": {"rev-vdW-DF2": [5.5, 6.8, 7.7], "r²SCAN+rVV10": [6.1, 7.2, 8.0], "optB88-vdW": [4.7, 6.1, 7.1], "RPBE": [3.9, 5.4, 6.5], "range": [2.2, 1.8, 1.5], "range_without_RPBE": [1.4, 1.1, 0.9]}}, "backward": {"rev-vdW-DF2_zero_point_change_to_the_top_eV": -0.01, "rev-vdW-DF2_prefactor_over_the_top_at_300_°C_per_s": "1.0e+13", "log10_rate_constant_per_s": {"rev-vdW-DF2": [4.6, 6.1, 7.2], "r²SCAN+rVV10": [4.0, 5.6, 6.8], "optB88-vdW": [5.0, 6.5, 7.5], "RPBE": [6.8, 7.9, 8.7], "range": [2.8, 2.3, 1.9], "range_without_RPBE": [1.0, 0.9, 0.7]}}}, "in_rev-vdW-DF2": {"apart": {"CH3CH2CHC*": "C to 3 Co; C to 1 Co", "CH3CHCHC*": "C to 3 Co; C to 1 Co (×2)", "H*": "H to 3 Co"}, "along_the_path": {"before": {"eV_against_the_top_on_the_structures_mesh": -0.76, "parting_C4–H6_Å": 1.11, "bonded": "C to 3 Co; C to 1 Co"}, "top": {"eV_against_the_top_on_the_structures_mesh": 0.0, "parting_C4–H6_Å": 1.46, "bonded": "C to 3 Co; C to 1 Co (×2); H to 2 Co"}, "after": {"eV_against_the_top_on_the_structures_mesh": -0.21, "parting_C4–H6_Å": 2.21, "bonded": "C to 3 Co; C to 1 Co (×2); H to 3 Co"}}, "at_the_top": {"bonds_to_the_slab_Å": {"C1–Co(s)": [1.84, 1.84, 2.0], "C2–Co(s)": [2.06], "C4–Co(s)": [2.25], "H6–Co(s)": [1.67, 1.83]}, "own_bonds_Å": {"C1–C2": 1.41, "C2–C4": 1.45, "C4–C7": 1.51}, "bader_charge_e": -0.6, "bader_charges_e": {"C1": -0.53, "C2": -0.09, "C4": -0.06, "C7": 0.03}, "work_function_eV": {"clean": 5.21, "with_it": 4.31}, "d_band_centre_of_the_bonded_atoms_when_clean_eV": -1.39, "moment_of_the_cell_μB": {"clean": 106.89, "with_it": 104.64}, "largest_move_of_a_slab_atom_Å": 0.36, "wavenumbers_cm-1": "676i 71 120 189 214 253 330 370 446 463 568 611 812 905 995 1066 1138 1154 1180 1272 1344 1360 1414 1436 1440 2938 2972 3003 3021 3023", "structure_Å": "C1 0.00 0.00 1.24; C2 0.29 0.97 2.22; H3 1.26 1.01 2.73; C4 -0.70 2.00 2.50; H5 -1.72 1.61 2.63; H6 -1.12 2.67 1.27; C7 -0.33 3.15 3.41; H8 -1.05 3.97 3.33; H9 -0.32 2.80 4.45; H10 0.67 3.54 3.16; Co(s) -1.33 -0.44 0.05; Co(s) 1.27 -0.45 -0.01; Co(s) -0.03 1.80 0.36; Co(s) -1.28 3.94 -0.03"}}, "run_times": ["a search for a fragment's poses with the learned potential PET-MAD (74 atoms): 386 s on 16 vCPUs (Intel Xeon).", "a search for a step's saddles with the learned potential PET-MAD (74 atoms): 312 s on 16 vCPUs (Intel Xeon).", "rev-vdW-DF2 search for a saddle and its ends in our DFT code, with the learned potential PET-MAD choosing the steps, 2 runs (74 atoms): 1,035 to 1,134 s each on 16 vCPUs (Intel Xeon).", "rev-vdW-DF2 relaxation of a slab in our DFT code (64 atoms): 82 s on 16 vCPUs (Intel Xeon).", "rev-vdW-DF2 single point on a slab in our DFT code, with a search for lower electronic states, 3 runs (64 to 74 atoms): 138 to 294 s each on 16 vCPUs (AMD EPYC, Intel Xeon).", "r²SCAN+rVV10 single point on a slab in our DFT code, with a search for lower electronic states, 2 runs (64 to 74 atoms): 241 to 270 s each on 16 vCPUs (AMD EPYC).", "optB88-vdW single point on a slab in our DFT code, with a search for lower electronic states, 2 runs (64 to 74 atoms): 277 to 493 s each on 16 vCPUs (Intel Xeon).", "RPBE single point on a slab in our DFT code, with a search for lower electronic states, 2 runs (64 to 74 atoms): 124 to 203 s each on 16 vCPUs (AMD EPYC, Intel Xeon).", "searches for saddles and their ends with a learned potential, and not DFT (74 atoms): 22 s on one shared H100.", "rev-vdW-DF2 force constants of an adsorbate by finite differences in our DFT code, 2 runs (74 atoms): 765 to 1,707 s each on 16 vCPUs (AMD EPYC, Intel Xeon)."]}